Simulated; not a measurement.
{"material": "amorphous SiO₂/largely crystalline HfO₂ with an oxide layer of 50% Nb and 50% Zr, at 10.9×10¹⁴ cations/cm²", "family": "thinner and thicker dipole layers between amorphous silica and largely crystalline hafnia", "design": {"dopant": "Zr", "codopant": "Nb", "share": 50, "cations": 12}, "added_cations_1e14_per_cm2": {"Nb": 5.44, "Zr": 5.44}, "method": "Learned potentials made this structure. NEP89 quenched the two films, and PET-MAD relaxed them, and then, with every mass set to 25 u, melted the middle of the stack at 5000 K, held it at 3200 K for 4.5 ps, cooled it to 1400 K in 9 ps and then to 100 K, and relaxed it. r²SCAN at 500 eV (PAW, Γ point, dipole correction) then relaxed it for up to 12 steps, towards 0.12 eV/Å. Atoms tagged 0 stayed where the potentials put them, and those tagged 2 moved as one body. The undoped stacks' and crystalline oxides' values were calculated beforehand in the DFT code, with the same PAW files. A threshold shift is the vacuum step of a blank, which is the same stack with a layer of HfO₂, less this stack's. The blank's layer has as many cations as this one. What HSE06 adds to the blank is taken from a blank with eight. No cell was tested for whether bonds still join the silica to the hafnia.", "check_against_measurements": "At this dose the method failed its check. With La, Al and Y, mean shifts from the blank were 0.37 V off, where predicting no shift gives 0.29, though the three came out in the measured order. From the stack with no layer, which wasn't the check's zero, they were 0.20 V off. The measured values were interpolated or scaled from other doses, and the other elements and quantities are unchecked at this one. No measured shift was compared for Nb. No measured shift was compared for Zr.", "limits": "There is no silicon channel, gate metal or fixed charge, and the layer was put at the interface by hand. The potentials have no explicit long-range electrostatics. PET-MAD's energies favour large dipoles more than r²SCAN's do, so it probably exaggerates differences between layers. The slab's free faces can set its gap. The melt's height is fixed by an assumed volume for each oxide, which the added thickness mostly repeats.", "note": "This is one small glass. Its step scatters from glass to glass by 0.6 to 1.2 V, depending on the layer, so only the mean of many is a prediction. A state's shares are as the DFT code divides it among the atoms, and another division would give other shares.", "zero_of_the_shifts": "The blank only adds HfO₂ to HfO₂, which should shift nothing, yet its vacuum step lies 0.41 ± 0.05 V from that of the stack with no layer, for an unknown cause. So the zero of these shifts is unsure by about that much, and those from the blank were mostly more negative than the measured ones. This layer's mean shift is negative from the blank and positive from the stack with no layer, so the calculation doesn't show which way it moves a threshold.", "threshold_shift_of_all_cells_V": {"mean": -0.252, "standard_error": 0.07, "cells": 127, "mean_from_the_stack_with_no_layer": 0.148}, "r2SCAN": {"vacuum_step_hafnia_less_silica_eV": -2.041, "slab_gap_eV": 3.361, "highest_filled_state_shares": {"O": 0.96, "Si": 0.01, "Hf": 0.03, "Zr": 0.01, "Nb": 0.0}, "lowest_empty_state_shares": {"O": 0.32, "Si": 0.0, "Hf": 0.04, "Zr": 0.05, "Nb": 0.59}, "threshold_shift_V": 0.993, "largest_force_left_eV_per_angstrom": 0.074, "dopants": {"Nb": {"effective_coordination_number": 4.76, "oxygen_bond_angstrom": 1.923, "share_of_its_oxygens_on_Si": 0.15, "share_of_its_oxygens_on_Hf": 0.44}, "Zr": {"effective_coordination_number": 5.09, "oxygen_bond_angstrom": 2.072, "share_of_its_oxygens_on_Si": 0.12, "share_of_its_oxygens_on_Hf": 0.46}}, "Si_O_Si_bridges": 44, "oxygens_on_one_Si": 8, "O_O_bonds": 0}, "structure_from_the_learned_potentials": {"cell_angstrom": [10.5, 10.5, 31.0], "elements": "O O Si O O Si O O O O Si Si O Si O O Si Si Si O Si O O O Si Si O O O O Si Si O O O O Si O O O O O Si O Si Si O Si O O O O Si O O O O O O O O Si O Si Si Si O O Si O O O O O Hf O O O O O O Hf Hf Hf Hf O Hf Hf O O O O O O O Hf O Hf O O O O O O Hf O Hf Hf O O Hf O Hf O O O O O Hf Hf Hf O O Hf O O O Hf O O O Hf Hf O O Hf O O O O Hf Hf O O O Zr O O O O O O O O Zr O Zr Zr O Nb Nb O Nb O O O O O O Zr O O Nb O Nb O O O O O Zr Nb O", "tags": "100111001101111001110010100101000110100000010100001100010110011111110101211221212111122111112222212112211222112221221111111122221112212212112222111111111111111111111111111111111111111", "positions_angstrom": [[1.082, 8.511, 10.557], [4.109, 6.675, 7.386], [1.584, 4.051, 7.909], [9.398, 10.354, 11.756], [6.712, 5.501, 11.521], [1.309, 3.828, 10.98], [2.352, 7.379, 5.633], [8.678, 5.124, 7.526], [4.746, 4.053, 10.686], [8.789, 3.916, 9.586], [1.629, 8.667, 6.353], [7.742, 4.728, 12.525], [0.494, 7.529, 12.841], [1.145, 9.415, 9.234], [4.264, 1.517, 10.332], [1.655, 8.47, 7.979], [7.398, 9.168, 8.442], [1.47, 8.622, 12.135], [9.048, 10.464, 10.217], [2.532, 3.054, 11.639], [3.836, 0.393, 6.211], [2.869, 3.189, 7.441], [3.068, 8.32, 12.147], [0.127, 3.354, 7.745], [1.094, 4.289, 15.304], [7.943, 5.652, 6.162], [7.91, 9.407, 5.342], [10.182, 10.11, 9.118], [6.96, 10.434, 7.522], [1.101, 9.985, 12.932], [5.672, 6.67, 7.806], [6.789, 10.482, 5.901], [5.194, 10.15, 5.661], [2.111, 0.19, 9.469], [7.281, 4.232, 13.994], [5.534, 3.272, 6.567], [0.125, 5.963, 12.891], [0.074, 8.82, 5.865], [6.182, 8.06, 8.501], [6.534, 6.389, 6.474], [7.602, 4.289, 5.29], [2.514, 9.981, 5.959], [3.943, 3.288, 6.212], [4.291, 9.41, 10.009], [9.007, 8.393, 6.068], [4.406, 8.284, 11.2], [3.984, 0.674, 7.816], [2.973, 6.073, 6.38], [8.116, 2.613, 7.193], [3.692, 1.853, 5.457], [0.924, 5.195, 11.727], [1.721, 4.276, 9.495], [9.042, 3.619, 8.04], [3.614, 4.779, 5.557], [7.008, 1.477, 5.257], [0.106, 10.082, 15.401], [8.846, 6.849, 5.515], [10.153, 3.674, 15.812], [0.081, 2.768, 11.105], [8.65, 8.45, 7.666], [5.913, 5.393, 8.774], [3.722, 0.324, 9.397], [8.553, 1.471, 9.979], [9.022, 2.814, 10.716], [4.093, 2.746, 11.386], [5.514, 5.431, 10.395], [4.185, 0.567, 20.242], [3.701, 1.374, 16.089], [7.038, 2.917, 6.027], [7.763, 9.525, 9.943], [1.665, 5.462, 7.131], [4.659, 2.45, 12.863], [0.473, 5.98, 25.737], [8.379, 9.315, 13.98], [2.722, 4.174, 21.617], [8.113, 7.722, 23.728], [5.393, 0.726, 23.923], [9.689, 5.473, 18.404], [8.158, 2.47, 25.683], [4.035, 9.446, 22.121], [0.468, 2.48, 25.742], [2.596, 7.652, 21.6], [2.381, 4.15, 18.36], [10.48, 6.041, 20.449], [0.305, 9.563, 19.943], [0.466, 9.483, 25.743], [6.865, 4.221, 25.31], [7.957, 7.779, 21.645], [9.237, 9.453, 22.028], [9.223, 7.636, 16.625], [0.543, 2.998, 18.337], [9.422, 4.302, 20.699], [8.113, 4.219, 23.725], [8.158, 9.466, 25.689], [5.392, 4.226, 23.92], [1.615, 7.732, 25.314], [0.143, 0.728, 23.926], [2.616, 0.838, 21.593], [2.863, 7.737, 23.727], [9.196, 2.3, 22.088], [1.566, 9.436, 21.618], [8.113, 0.718, 23.73], [5.392, 7.729, 23.922], [9.298, 0.668, 20.077], [5.41, 2.272, 19.918], [0.141, 7.731, 23.927], [4.277, 2.477, 24.209], [6.864, 7.722, 25.313], [3.613, 5.817, 18.763], [1.418, 4.572, 20.02], [1.613, 0.731, 25.317], [8.162, 5.966, 25.683], [9.528, 2.475, 24.212], [6.99, 9.607, 17.513], [5.716, 2.474, 25.737], [2.909, 9.482, 25.688], [4.062, 7.963, 20.108], [1.424, 2.588, 21.776], [7.677, 4.118, 21.601], [7.976, 0.645, 21.683], [10.431, 2.467, 20.296], [9.184, 7.735, 19.922], [4.079, 5.868, 21.77], [8.022, 0.781, 18.292], [2.864, 4.229, 23.724], [2.914, 5.981, 25.678], [2.911, 2.484, 25.686], [9.53, 5.975, 24.211], [1.396, 9.382, 18.222], [6.563, 7.998, 19.972], [6.825, 6.016, 21.597], [9.526, 9.478, 24.215], [6.862, 0.721, 25.314], [6.225, 1.9, 15.203], [5.72, 5.975, 25.734], [4.281, 5.978, 24.206], [3.98, 2.508, 22.077], [0.142, 4.226, 23.926], [1.494, 5.998, 21.964], [1.383, 7.53, 19.854], [1.618, 4.228, 25.312], [4.276, 9.478, 24.213], [5.715, 9.474, 25.741], [2.864, 0.735, 23.731], [8.584, 1.672, 16.627], [2.975, 7.839, 18.013], [6.514, 6.788, 14.89], [6.526, 6.378, 18.005], [6.603, 9.431, 22.056], [4.78, 4.327, 15.849], [9.351, 6.33, 22.115], [7.668, 4.145, 16.588], [1.276, 0.851, 20.047], [3.616, 3.2, 19.626], [5.138, 0.182, 16.734], [0.648, 5.48, 14.321], [5.389, 6.118, 20.008], [4.078, 2.753, 14.765], [9.07, 1.647, 13.984], [9.31, 3.869, 17.604], [9.795, 10.466, 13.625], [4.181, 9.392, 17.897], [5.293, 9.483, 20.639], [4.29, 7.026, 16.522], [8.517, 2.74, 18.982], [6.002, 1.635, 18.073], [6.694, 2.327, 21.574], [8.084, 3.261, 11.914], [4.593, 6.771, 10.592], [6.526, 8.565, 13.93], [1.851, 4.853, 16.622], [9.03, 5.717, 12.68], [0.214, 8.819, 16.723], [6.146, 4.225, 19.997], [7.821, 2.727, 15.155], [2.159, 3.305, 14.592], [1.639, 7.674, 16.457], [9.435, 9.644, 18.188], [6.717, 0.308, 20.023], [5.659, 8.576, 12.176], [7.967, 7.968, 18.135], [5.67, 5.912, 16.293], [5.466, 9.659, 15.049]]}, "structure_after_r2SCAN": {"cell_angstrom": [10.5, 10.5, 31.0], "elements": "O O Si O O Si O O O O Si Si O Si O O Si Si Si O Si O O O Si Si O O O O Si Si O O O O Si O O O O O Si O Si Si O Si O O O O Si O O O O O O O O Si O Si Si Si O O Si O O O O O Hf O O O O O O Hf Hf Hf Hf O Hf Hf O O O O O O O Hf O Hf O O O O O O Hf O Hf Hf O O Hf O Hf O O O O O Hf Hf Hf O O Hf O O O Hf O O O Hf Hf O O Hf O O O O Hf Hf O O O Zr O O O O O O O O Zr O Zr Zr O Nb Nb O Nb O O O O O O Zr O O Nb O Nb O O O O O Zr Nb O", "tags": "100111001101111001110010100101000110100000010100001100010110011111110101211221212111122111112222212112211222112221221111111122221112212212112222111111111111111111111111111111111111111", "positions_angstrom": [[1.21, 8.416, 10.584], [4.109, 6.675, 7.386], [1.584, 4.051, 7.909], [9.433, 10.229, 11.816], [6.851, 5.414, 11.55], [1.417, 3.753, 10.963], [2.352, 7.379, 5.633], [8.678, 5.124, 7.526], [4.87, 4.009, 10.72], [8.783, 3.854, 9.594], [1.629, 8.667, 6.353], [7.896, 4.674, 12.574], [0.694, 7.419, 12.899], [1.213, 9.363, 9.284], [4.405, 1.461, 10.307], [1.655, 8.47, 7.979], [7.398, 9.168, 8.442], [1.613, 8.533, 12.154], [9.082, 10.386, 10.275], [2.648, 2.949, 11.568], [3.836, 0.393, 6.211], [2.869, 3.189, 7.441], [3.214, 8.283, 12.185], [0.127, 3.354, 7.745], [1.243, 4.169, 15.367], [7.943, 5.652, 6.162], [7.91, 9.407, 5.342], [10.243, 10.038, 9.21], [6.96, 10.434, 7.522], [1.217, 9.909, 12.926], [5.672, 6.67, 7.806], [6.789, 10.482, 5.901], [5.194, 10.15, 5.661], [2.193, 0.127, 9.535], [7.448, 4.141, 14.045], [5.534, 3.272, 6.567], [0.264, 5.868, 12.972], [0.074, 8.82, 5.865], [6.182, 8.06, 8.501], [6.534, 6.389, 6.474], [7.602, 4.289, 5.29], [2.514, 9.981, 5.959], [3.943, 3.288, 6.212], [4.385, 9.364, 10.021], [9.007, 8.393, 6.068], [4.541, 8.259, 11.225], [3.984, 0.674, 7.816], [2.973, 6.073, 6.38], [8.116, 2.613, 7.193], [3.692, 1.853, 5.457], [1.044, 5.043, 11.84], [1.752, 4.302, 9.494], [9.042, 3.619, 8.04], [3.614, 4.779, 5.557], [7.008, 1.477, 5.257], [0.274, 9.911, 15.429], [8.846, 6.849, 5.515], [10.336, 3.502, 15.903], [0.2, 2.68, 10.991], [8.65, 8.45, 7.666], [5.913, 5.393, 8.774], [3.8, 0.273, 9.4], [8.599, 1.398, 10.053], [9.124, 2.757, 10.702], [4.221, 2.676, 11.369], [5.632, 5.389, 10.42], [4.332, 0.426, 20.346], [3.865, 1.259, 16.106], [7.038, 2.917, 6.027], [7.784, 9.487, 9.948], [1.665, 5.462, 7.131], [4.774, 2.366, 12.854], [0.585, 5.841, 25.825], [8.56, 9.119, 14.056], [2.842, 4.053, 21.704], [8.225, 7.582, 23.816], [5.504, 0.587, 24.012], [9.838, 5.316, 18.489], [8.269, 2.33, 25.771], [4.17, 9.293, 22.209], [0.579, 2.341, 25.83], [2.734, 7.504, 21.683], [2.535, 3.998, 18.438], [10.618, 5.898, 20.537], [0.462, 9.412, 20.018], [0.578, 9.344, 25.832], [6.977, 4.082, 25.398], [8.093, 7.627, 21.728], [9.356, 9.309, 22.126], [9.35, 7.508, 16.696], [0.695, 2.862, 18.454], [9.586, 4.153, 20.805], [8.225, 4.08, 23.813], [8.269, 9.327, 25.777], [5.504, 4.087, 24.008], [1.727, 7.592, 25.402], [0.254, 0.589, 24.014], [2.75, 0.713, 21.671], [2.975, 7.598, 23.816], [9.314, 2.154, 22.173], [1.709, 9.302, 21.697], [8.225, 0.579, 23.818], [5.504, 7.59, 24.01], [9.439, 0.509, 20.161], [5.559, 2.128, 19.981], [0.252, 7.592, 24.016], [4.389, 2.337, 24.297], [6.975, 7.582, 25.401], [3.791, 5.669, 18.83], [1.606, 4.511, 20.081], [1.725, 0.592, 25.406], [8.274, 5.826, 25.771], [9.64, 2.336, 24.3], [7.127, 9.476, 17.588], [5.828, 2.335, 25.825], [3.02, 9.343, 25.776], [4.198, 7.843, 20.178], [1.549, 2.468, 21.836], [7.817, 3.97, 21.667], [8.108, 0.5, 21.764], [10.554, 2.299, 20.369], [9.317, 7.591, 20.002], [4.202, 5.739, 21.841], [8.169, 0.642, 18.353], [2.976, 4.09, 23.812], [3.026, 5.842, 25.766], [3.023, 2.345, 25.774], [9.642, 5.836, 24.299], [1.537, 9.233, 18.297], [6.698, 7.863, 20.053], [6.966, 5.868, 21.657], [9.638, 9.339, 24.303], [6.974, 0.582, 25.403], [6.38, 1.801, 15.222], [5.832, 5.835, 25.822], [4.392, 5.838, 24.294], [4.098, 2.378, 22.167], [0.254, 4.086, 24.014], [1.616, 5.857, 22.08], [1.517, 7.393, 19.963], [1.73, 4.089, 25.4], [4.388, 9.339, 24.301], [5.827, 9.335, 25.829], [2.975, 0.596, 23.819], [8.713, 1.559, 16.703], [3.12, 7.704, 18.072], [6.616, 6.686, 14.908], [6.654, 6.26, 18.041], [6.728, 9.288, 22.147], [4.93, 4.211, 15.861], [9.479, 6.188, 22.205], [7.842, 4.018, 16.648], [1.422, 0.705, 20.125], [3.753, 3.018, 19.679], [5.281, 0.057, 16.778], [0.731, 5.372, 14.422], [5.536, 5.976, 20.054], [4.213, 2.644, 14.77], [9.212, 1.5, 14.058], [9.459, 3.722, 17.674], [9.929, 10.316, 13.659], [4.31, 9.27, 17.933], [5.433, 9.34, 20.729], [4.408, 6.899, 16.562], [8.66, 2.6, 19.076], [6.142, 1.49, 18.142], [6.825, 2.182, 21.648], [8.313, 3.224, 11.982], [4.734, 6.731, 10.671], [6.678, 8.463, 13.944], [2.019, 4.696, 16.688], [9.158, 5.696, 12.746], [0.343, 8.682, 16.784], [6.282, 4.08, 20.067], [7.976, 2.612, 15.188], [2.301, 3.217, 14.597], [1.752, 7.51, 16.558], [9.578, 9.503, 18.256], [6.856, 0.164, 20.101], [5.803, 8.564, 12.194], [8.104, 7.839, 18.21], [5.796, 5.8, 16.318], [5.647, 9.548, 15.098]]}, "run_times": ["melt and quench of 2 cells with the learned potential PET-MAD, 64 runs (183 atoms): 2,606 to 5,944 s each on 4 vCPUs (AMD EPYC, Intel Xeon).", "r²SCAN relaxation, 127 runs (183 atoms): 111 to 763 s each on 16 vCPUs (AMD EPYC, Intel Xeon).", "HSE06 single point, 4 runs (183 atoms): 611 to 882 s each on 16 vCPUs (AMD EPYC, Intel Xeon)."]}